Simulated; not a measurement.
{"formula": "Ba2InIrO6", "space_group": "C2/m", "property": "surface energy and band edges", "of": {"face": "(0 0 1)", "terminations": ["half a plane of In, with BaO at 0.71 Å beneath it as cut", "half a plane of In, with O at 1.49 Å beneath it as cut"]}, "method": {"name": "r²SCAN on a slab, with HSE06 for the band edges that are marked so", "program": "dft", "known_error": "Magnets with a gap are untested, and on ten faces of other crystals ionisation energies were on average 0.8 eV too low in r²SCAN and 0.4 eV off in HSE06, and up to 1.7 and 1.1 too low."}, "notes": ["The slab was started in the crystal's magnetic order, and no other was tried at the face.", "The band edges given are the crystal's own.", "The surface stress is rough: in our test on one face of a metal, it went from 0.8 to 1.9 N/m with the mesh and the thickness.", "The moments are sizes, for each element's outermost atoms, however deep those lie. Each is within a sphere whose radius is about 0.4 of its atom's shortest bond, so a change in that bond at the face changes the value by that alone.", "The cut leaves half of one plane on each side, and a face that ends in a whole plane can have very different values.", "The cut breaks 20.2 Ba–O (2.66 to 3.33 Å) and 10.1 In–O (2.10 to 2.22 Å) bonds per nm², for the two new faces together.", "The slab's two sides differ, so its energy and stress are their means, and any pair of numbers is in the order of the terminations.", "The slab's atoms weren't shaken in DFT, so any distortion that orders the orbitals at the face may have been missed. In our tests with a U on six faces whose ions have a choice of orbitals, shaking lowered two surface energies, by 12 and 23%.", "The slab is bare and stoichiometric. A learned potential (PET-OMat) chose its cut and starting positions, from which r²SCAN relaxed it, with its middle held. A reconstruction may have been missed.", "The remaining notes are on the crystal's structure and ground state.", "A real form can lie above another if it is made at high pressure or temperature. DFT can also misrank two forms, as r²SCAN puts rutile above anatase, and hcp Co above bcc.", "With spin–orbit coupling a gap in r²SCAN is usually too narrow, so it needn't be nearer the real one than the gap without.", "The magnetic orders were compared without spin–orbit coupling, which is strong on Ir, and can change which is lowest.", "r²SCAN can choose the wrong magnetic order, or give one to a crystal that really has none."], "caution": "Some of these results are doubtful; see the notes after them.", "structure": {"cell": {"a": 10.168, "b": 5.855, "c": 14.577, "beta": 90.35}, "sites": [["Ba", "4i", 0.0037, 0, 0.758], ["Ba", "4i", 0.3327, 0, 0.9085], ["Ba", "4i", 0.3412, 0, 0.5999], ["In", "2a", 0, 0, 0], ["In", "4i", 0.325, 0, 0.3513], ["Ir", "2c", 0, 0, 0.5], ["Ir", "4i", 0.3354, 0, 0.1587], ["O", "4i", 0.1304, 0, 0.3994], ["O", "4i", 0.1779, 0, 0.0791], ["O", "4i", 0.4843, 0, 0.2492], ["O", "8j", 0.0796, 0.2578, 0.9131], ["O", "8j", 0.1021, 0.2384, 0.5626], ["O", "8j", 0.2435, 0.2682, 0.7597]], "relaxed_in": "r²SCAN", "starting_structure": "a measured one from the Crystallography Open Database", "slab": {"atoms": 120, "thickness_A": 29.2, "surface_cell": {"a": 5.86, "b": 10.17, "gamma": 90.0}}}, "values": {"mean_surface_energy_J_per_m2": 0.96, "ionisation_energy_eV": [4.15, 4.25], "electron_affinity_eV": [4.02, 4.12], "ionisation_energy_hse06_eV": [4.65, 4.95], "electron_affinity_hse06_eV": [3.44, 3.74], "work_function_eV": [4.1, 4.2], "mean_tensile_surface_stress_averaged_over_directions_N_per_m": 1.3, "outer_atoms_move_out_from_slab_middle_A": [{"In": 0.28}, {"In": 0.12}], "moment_within_spheres_of_topmost_atoms_μB": [{"Ir": 1.01}, {"Ir": 1.04}], "their_moment_within_spheres_in_the_crystal_μB": [{"Ir": 0.86}, {"Ir": 0.84}]}, "ground_state": {"method": "r²SCAN", "program": "dft", "energy_above_hull_meV_per_atom": 16, "magnetic_order": "ferromagnetic"}, "notes_on_the_results": {"notes": ["The slab has no gap. That may be because its faces have states of their own or charge passes between them, but also because its d or f electrons have filled other orbitals than in the crystal, so all its values are doubtful.", "HSE06 was run on a mesh that is coarse for a slab with no gap, so its band edges are less sure.", "The values leave out spin–orbit coupling, which takes the crystal's gap from 0.12 to 0.00 eV, and can move both band edges. If it inverts the bands, the real face may have states that cross the gap.", "Another cut of this face gives 1.01 J/m², as the mean of its two sides.", "Another cut of this face gives 0.97 J/m².", "The remaining notes are on the crystal's structure and ground state.", "The crystal's relaxation began in space group P-3m1 with 30 atoms in the primitive cell, and didn't keep that symmetry.", "The crystal lies 16 meV per atom above another structure of this formula, one from Alexandria in space group Fm-3m.", "Without a U, the gap in r²SCAN of a compound with moments on an open d shell can be several times too narrow.", "By the formula's charges, its Ir has four 5d electrons, and in an octahedron spin–orbit coupling usually leaves such an ion with no moment (J = 0). So the real crystal may well have no moments on Ir, and no order of them. In our tests K₂OsBr₆ and Ba₂YIrO₆ kept their moments even with the coupling, though both are really non-magnetic (Warzanowski et al., doi:10.1103/PhysRevB.108.125120, 2023; and Hammerath et al., arXiv:1707.06027, 2017)."]}, "run_times": {"this_property": ["The learned potential PET-OMat, first guess at the structure, which DFT may not use (60 atoms): 13 s on 4 vCPUs (AMD EPYC).", "The learned potential PET-OMat, screening and relaxations of candidate slabs, 5 runs: from 7 s (at most 96 atoms) to 20 min (at most 200 atoms, 11 faces) on 16 vCPUs (AMD EPYC), summing to 32 min.", "r²SCAN single point, 20 runs (spin-polarised): from 49 s (60 atoms, 6 k-points, cell with vacuum) to 35 min (180 atoms, 10 k-points, cell with vacuum) on 16 vCPUs (AMD EPYC), summing to 2.6 h.", "r²SCAN single point, 5 runs (spin-polarised, cell with vacuum): from 11 min (120 atoms, 60 k-points) to 55 min (180 atoms, 40 k-points) on 32 vCPUs, summing to 2.2 h.", "r²SCAN relaxation in a fixed cell, 11 runs (spin-polarised, cell with vacuum): from 2.2 min (60 atoms, 12 k-points, 6 steps) to 18 min (120 atoms, 28 k-points, 8 steps) on 16 vCPUs (AMD EPYC), summing to 78 min.", "r²SCAN relaxation in a fixed cell, 2 runs (21 k-points, spin-polarised, cell with vacuum, 6 steps): 9.7 min (120 atoms) and 20 min (180 atoms) on 32 vCPUs (AMD EPYC).", "HSE06 single point with band energies (30 atoms, 24 k-points, bands at 3 k-points, spin-polarised): 94 s on 16 vCPUs (AMD EPYC).", "r²SCAN single point with band energies, 4 runs (spin-polarised): from 15 s (30 atoms, 24 k-points, bands at 1 k-point) to 20 min (240 atoms, 5 k-points, bands at 13 k-points, cell with vacuum) on 16 vCPUs, summing to 28 min.", "HSE06 single point (120 atoms, 8 k-points, spin-polarised, cell with vacuum): 22 min on 32 vCPUs (AMD EPYC).", "HSE06 single point, 3 runs (60 atoms, spin-polarised, cell with vacuum): from 6.4 min (6 k-points) to 33 min (8 k-points) on 16 vCPUs (AMD EPYC), summing to 50 min.", "Together these used 189 vCPU-hours.", "These runs were for 5 cuts of its faces together."]}}